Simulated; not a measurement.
{"formula": "K2HgF6", "space_group": "P-3m1", "property": "relaxed structure and formation energy", "method": {"name": "r²SCAN", "program": "our DFT code", "known_error": "On oxides and halides in our tests, it missed measured formation enthalpies by 0.07 eV per atom and volumes by 1% on average. Its competing phases and elements may have used any of our builds. Put on one zero, their energies agreed within 0.13 meV per atom in nine of ten, but about one magnetic run in fifty ended in another state."}, "notes": ["A learned potential took the relaxation's first steps, and DFT finished it. No distortion of lower symmetry was looked for, except any that an order of spins or orbitals brings, so the crystal may be unstable against one.", "The values with spin–orbit coupling rest on a further run, with no atom moved and the spins started along c. All the others leave it out. In our tests on six compounds, our DFT code and VASP differed by 0.01 eV per atom on average in the coupling's effect on the formation energy.", "The hull is built from a list of measured and predicted phases of these elements, in the same method. Most of those were relaxed by a learned potential and then loosely by DFT, which in a few left the potential's cell as it was.", "The formation energy is relative to bcc K, solid Hg and F₂ molecules.", "Its gap is called direct or indirect in the zone of the magnetic cell, which is twice as large as the crystal's primitive cell and folds its bands.", "r²SCAN can choose the wrong magnetic order, or give one to a crystal that really has none."], "caution": "Some of these results are doubtful; see the notes after them.", "values": {"formation_energy_eV_per_atom": -2.0, "energy_above_hull_meV_per_atom": 0, "cohesive_energy_eV_per_atom": 2.83, "band_gap_eV": 1.04, "gap_is_direct": false, "least_direct_gap_eV": 1.14, "density_g_per_cm3": 4.67, "volume_Å3_per_atom": 15.53, "magnetic_order": "antiferromagnetic", "kind_of_order_is_decided_in_this_method": true, "net_moment_μB_per_formula_unit": 0.0, "formation_energy_with_spin_orbit_eV_per_atom": -2.013, "band_gap_with_spin_orbit_eV": 1.0, "dimensions_of_bonding": 3, "is_polar": false, "nearest_neighbours_Å": {"Hg–F": 2.08, "K–F": 2.77}, "neighbours": {"K": "12 F (3 at 2.77, 3 at 2.86 and 6 at 2.98 Å) [KF₁₂ anticuboctahedron]", "Hg": "6 F at 2.08 Å [HgF₆ octahedron, angles 84 to 96°]", "F": "1 Hg at 2.08 Å and 4 K (1 at 2.77, 1 at 2.86 and 2 at 2.98 Å)"}, "shortest_distances_of_other_pairs_Å": {"K–Hg": 3.66, "K–K": 4.0}, "lowest_mixture_of_other_formulas": [{"formula": "KHgF4", "space_group": "I4/mcm", "share_of_atoms": 0.667, "formation_energy_eV_per_atom": -1.938, "structure_is_by_analogy": true}, {"formula": "KF2", "space_group": "I4/mmm", "share_of_atoms": 0.333, "formation_energy_eV_per_atom": -2.048, "structure_is_from": "our own calculations"}], "energy_above_that_mixture_meV_per_atom": -26}, "structure": {"cell": {"a": 5.957, "c": 4.547}, "sites": [["K", "2d", "1/3", "2/3", 0.2759], ["Hg", "1a", 0, 0, 0], ["F", "6i", 0.1725, 0.8275, 0.7649]], "relaxed_in": "r²SCAN", "before_relaxation": {"source": "a guess, made by putting other elements into another crystal's structure, and relaxing or resizing it with learned potentials", "space_group": "P-3m1", "cell": {"a": 5.892, "c": 4.587}, "sites": [["K", "2d", "1/3", "2/3", 0.2718], ["Hg", "1a", 0, 0, 0], ["F", "6i", 0.1752, 0.8248, 0.7669]]}}, "notes_on_the_results": {"notes": ["Learned potentials relaxed some other structures of this formula and put them higher, and DFT didn't calculate them, so one may still be lower. The nearest is in space group P2_1/c, and is estimated to lie about 30 meV per atom higher.", "The relaxed crystal is itself among the listed phases, one built by analogy with a form of RbKHgF₆.", "At its size, the gap in r²SCAN is typically 20 to 40% too narrow, by our tests, and can be under half the real one."]}, "run_times": {"relaxation_and_ground_state": ["The learned potential PET-MAD, first guess at the structure, which DFT may not use (9 atoms): 9 s on 4 vCPUs (Intel Xeon).", "Our DFT code, r²SCAN single point, 6 runs: from 5 s (9 atoms, 150 k-points, light settings) to 16 s (9 atoms, 384 k-points, spin-polarised) on 4 vCPUs (Intel Xeon), summing to 55 s.", "Our DFT code, r²SCAN single point, 3 runs (18 atoms, spin-polarised): from 4 s (72 k-points, light settings) to 22 s (192 k-points) on 16 vCPUs, summing to 30 s.", "Our DFT code, r²SCAN relaxation (9 atoms, 175 k-points, spin-polarised, 6 steps): 7 s on 16 vCPUs (Intel Xeon).", "Our DFT code, r²SCAN single point with band energies, 4 runs (18 atoms, spin-polarised): from 4 s (24 k-points, bands at 14 k-points) to 34 s (192 k-points, bands at 30 k-points) on 16 vCPUs, summing to 1.7 min.", "Our DFT code, r²SCAN+SOC single point with band energies (18 atoms, 24 k-points, bands at 14 k-points): 21 s on 16 vCPUs (Intel Xeon).", "Together these used 46 vCPU-minutes."]}}